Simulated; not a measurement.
{"series": "XPS lines: the N vacancy in a stack of Si₂N₂O on Si(001), by its depth at interface 2, Si(001) under Si₂N₂O", "what_changes": "its depth. The atom with the hole differs too, as each member says", "about": "These values are gathered from the members' own records, and the series may have further members that aren't given here. A pair of members is compared in the methods that have both. The methods disagree on it if two put it in opposite orders, each by more than any stated margin, and it's otherwise too close to tell if one is within that margin. Signs are counted likewise. A percentage is null where the mean size is within the margin. Agreement between methods doesn't show that they're right.", "quantities": [{"quantity": "the change that the defect makes in an atom's N 1s binding energy, in eV, with the defect in charge +1", "methods_and_checks": ["XPS binding energies by ΔSCF in VASP 6.6.1, with plane waves to 420 eV and PAW potentials, in the screened hybrid HSE06, the meta-GGA r²SCAN and the GGA PBEsol, each self-consistent. A binding energy is the total energy with one core electron taken from one atom, less the ground state's, with the atoms held. The valence electrons relax about the hole. The hole is spherical and has no spin, and the other core electrons are frozen, so there are no multiplets, spin–orbit splittings, satellites or widths. The structures were relaxed beforehand in our DFT code's HSE06. The runs have the one k-point (¼, ¼, ¼). The electron leaves the cell, and the hole's periodic images are removed by this study's own solution of Komsa and Pasquarello's model, with the layers' calculated optical permittivities. That leaves a lone hole at its nearest interface, with the thick layer on each side going on for ever, and with any layer of under 8.5 Å between them as it is. No layer has free carriers. The defect has the lowest form that a search found near its site, from starts that were built by rule or proposed by learned potentials. It's named as it was built, and its bonds show what it became. Only a few of the added and near atoms have a hole. Most near ones were picked for a bond to an added atom or for the largest change of their potential in our DFT code, so they aren't typical. Each charge has the spin that a search for lower electronic states found in our DFT code, and keeps it with the hole. Of the charges that stayed at the defect, those given are up to three that HSE06 has lowest as the Fermi level crosses the gap of Si, with the one at its top, and the neutral one of a bare O vacancy. None under −4 was tried, and those over +4 only for some impurities and added protons. The defect's own images are removed by that model too, with static permittivities, and its cell is lined up with the clean stack at the far atoms. Each binding energy is calculated as a difference from the same line in a gas, and put on an absolute scale by the measured N 1s at 405.56 eV in NH₃ (as given in Huang, J. Chem. Theory Comput., 20, 7990, 2024). A shift uses no measured value. The valence edge of Si is its bulk's, at the layer's middle in the clean stack, in each functional's own bands, and a crystal's includes spin–orbit coupling. Its distance from this cell's last filled level is our DFT code's, with r²SCAN's for PBEsol. A measurement from the Fermi level is higher by that level's height over the edge. Against measurements, this study's HSE06 values (r²SCAN's at metals) were off on average by 0.32 eV (28.4%) in 55 shifts of atoms at interfaces or defects (with the right sign in 50 of the 51 of 0.3 eV or more), 0.33 eV (12.1%) in 16 shifts between layers (with the right sign in 16 of the 16 of 0.3 eV or more) and 0.42 eV (42% of a typical shift of 1 eV) in 38 lines counted from another element's or from a metal's Fermi level. Our marks are 25% with nine right signs in ten for each of the first two groups, and 0.5 eV for the third. By those, the first misses. Without GeO₂'s values, whose miss led us to change Ge's PAW file, the first group was 0.29 eV (26.6%) off, and the first misses. 49 more measured values have no calculated one. A measured peak's assignment to a bonding is itself often inferred, and some were measured on another shell, as Ga's and Ge's 3d. As a test of the frozen core, HSE06's shifts between gas molecules were set against all-electron ΔSCF in PySCF: N 1s was, on average over 5 shifts, 0.07 eV (2%) off. Each value is one atom's, in one small model, and atoms of one bonding differ by a few tenths of an eV in a glass. The core is frozen but for the hole."], "members": [{"member": "a vacancy of N (built at N129), 4.6 Å into the amorphous Si₂N₂O from interface 2: N126, 1.5 Å from the defect's centre, with bonds to three Si", "HSE06": 1.13, "r²SCAN": 1.1, "PBEsol": 1.02}, {"member": "a vacancy of N (built at N129), 4.6 Å into the amorphous Si₂N₂O from interface 2: N143, 2.9 Å from the defect's centre, with bonds to three Si", "HSE06": 0.98, "r²SCAN": 0.94, "PBEsol": 0.87}, {"member": "a vacancy of N (built at N127), 3.2 Å into the amorphous Si₂N₂O from interface 2: N124, 4.4 Å from the defect's centre, with bonds to four Si", "HSE06": 1.78, "r²SCAN": 1.72, "PBEsol": 1.61}, {"member": "a vacancy of N (built at N127), 3.2 Å into the amorphous Si₂N₂O from interface 2: N142, 3.5 Å from the defect's centre, with bonds to three Si", "HSE06": 0.7, "r²SCAN": 0.69, "PBEsol": 0.63}, {"member": "a vacancy of N (built at N124), 0.7 Å into the amorphous Si₂N₂O from interface 2: N164, 4.3 Å from the defect's centre, with bonds to three Si", "note": "With the defect in charge +1, a neighbouring O has moved into the vacant site; O238 has moved onto the site of N124. Going by the potential at this atom in our DFT code's HSE06, a cell of twice the area would add +0.14 eV to its line.", "HSE06": 0.01, "r²SCAN": 0.0, "PBEsol": 0.0}], "agreement": {"margin": 0.1, "all methods": {"on_each_member's_sign": {"agree": 4, "disagree": 0, "too_close_to_tell": 1}, "on_each_pair's_order": {"agree": 10, "disagree": 0}}, "r²SCAN against HSE06": {"on_each_member's_sign": {"agree": 4, "disagree": 0, "too_close_to_tell": 1}, "on_each_pair's_order": {"agree": 10, "disagree": 0}, "mean_difference": -0.03, "mean_absolute_difference_as_percent_of_the_mean_size": 3.3, "mean_absolute_difference_in_changes_between_members_as_percent_of_their_mean_size": 3.3}, "PBEsol against HSE06": {"on_each_member's_sign": {"agree": 4, "disagree": 0, "too_close_to_tell": 1}, "on_each_pair's_order": {"agree": 10, "disagree": 0}, "mean_difference": -0.094, "mean_absolute_difference_as_percent_of_the_mean_size": 10.2, "mean_absolute_difference_in_changes_between_members_as_percent_of_their_mean_size": 9.1}}}, {"quantity": "the change that the defect makes in an atom's Si 2p binding energy, in eV, with the defect in charge +1", "methods_and_checks": ["XPS binding energies by ΔSCF in VASP 6.6.1, with plane waves to 420 eV and PAW potentials, in the screened hybrid HSE06, the meta-GGA r²SCAN and the GGA PBEsol, each self-consistent. A binding energy is the total energy with one core electron taken from one atom, less the ground state's, with the atoms held. The valence electrons relax about the hole. The hole is spherical and has no spin, and the other core electrons are frozen, so there are no multiplets, spin–orbit splittings, satellites or widths. The structures were relaxed beforehand in our DFT code's HSE06. The runs have the one k-point (¼, ¼, ¼). The electron leaves the cell, and the hole's periodic images are removed by this study's own solution of Komsa and Pasquarello's model, with the layers' calculated optical permittivities. That leaves a lone hole at its nearest interface, with the thick layer on each side going on for ever, and with any layer of under 8.5 Å between them as it is. No layer has free carriers. The defect has the lowest form that a search found near its site, from starts that were built by rule or proposed by learned potentials. It's named as it was built, and its bonds show what it became. Only a few of the added and near atoms have a hole. Most near ones were picked for a bond to an added atom or for the largest change of their potential in our DFT code, so they aren't typical. Each charge has the spin that a search for lower electronic states found in our DFT code, and keeps it with the hole. Of the charges that stayed at the defect, those given are up to three that HSE06 has lowest as the Fermi level crosses the gap of Si, with the one at its top, and the neutral one of a bare O vacancy. None under −4 was tried, and those over +4 only for some impurities and added protons. The defect's own images are removed by that model too, with static permittivities, and its cell is lined up with the clean stack at the far atoms. Each binding energy is calculated as a difference from the same line in a gas, and put on an absolute scale by the measured Si 2p at 107.3 eV in SiH₄ (as given in Ozaki, arXiv:1607.05544, 2016). A shift uses no measured value. The valence edge of Si is its bulk's, at the layer's middle in the clean stack, in each functional's own bands, and a crystal's includes spin–orbit coupling. Its distance from this cell's last filled level is our DFT code's, with r²SCAN's for PBEsol. A measurement from the Fermi level is higher by that level's height over the edge. Against measurements, this study's HSE06 values (r²SCAN's at metals) were off on average by 0.32 eV (28.4%) in 55 shifts of atoms at interfaces or defects (with the right sign in 50 of the 51 of 0.3 eV or more), 0.33 eV (12.1%) in 16 shifts between layers (with the right sign in 16 of the 16 of 0.3 eV or more) and 0.42 eV (42% of a typical shift of 1 eV) in 38 lines counted from another element's or from a metal's Fermi level. Our marks are 25% with nine right signs in ten for each of the first two groups, and 0.5 eV for the third. By those, the first misses. Without GeO₂'s values, whose miss led us to change Ge's PAW file, the first group was 0.29 eV (26.6%) off, and the first misses. 49 more measured values have no calculated one. A measured peak's assignment to a bonding is itself often inferred, and some were measured on another shell, as Ga's and Ge's 3d. Of the shifts in the first two groups, Si's 36 were 0.20 eV (10.8%) off. As a test of the frozen core, HSE06's shifts between gas molecules were set against all-electron ΔSCF in PySCF: Si 2p was, on average over 5 shifts, 0.26 eV (12%) too large. Each value is one atom's, in one small model, and atoms of one bonding differ by a few tenths of an eV in a glass. The core is frozen but for the hole."], "members": [{"member": "a vacancy of N (built at N129), 4.6 Å into the amorphous Si₂N₂O from interface 2: Si211, 1.9 Å from the defect's centre, with bonds to four N", "HSE06": 0.43, "r²SCAN": 0.38, "PBEsol": 0.34}, {"member": "a vacancy of N (built at N127), 3.2 Å into the amorphous Si₂N₂O from interface 2: Si200, 2.8 Å from the defect's centre, with bonds to four N", "HSE06": 0.66, "r²SCAN": 0.63, "PBEsol": 0.56}, {"member": "a vacancy of N (built at N162), 2.7 Å into the amorphous Si₂N₂O from interface 2: Si175, 2.3 Å from the defect's centre, with bonds to two N, one H and one O", "note": "With the defect in charge +1, a neighbouring O has moved into the vacant site; O232 lies 2.4 Å from its own site in the clean stack; O232 has moved onto the site of N162.", "HSE06": 1.03, "r²SCAN": 0.96, "PBEsol": 0.9}, {"member": "a vacancy of N (built at N162), 2.7 Å into the amorphous Si₂N₂O from interface 2: Si192, 1.9 Å from the defect's centre, with bonds to three N and one O", "note": "With the defect in charge +1, a neighbouring O has moved into the vacant site; O232 lies 2.4 Å from its own site in the clean stack; O232 has moved onto the site of N162.", "HSE06": 1.31, "r²SCAN": 1.25, "PBEsol": 1.14}, {"member": "a vacancy of N (built at N124), 0.7 Å into the amorphous Si₂N₂O from interface 2: Si217, 1.6 Å from the defect's centre, with bonds to three N and one O", "note": "With the defect in charge +1, a neighbouring O has moved into the vacant site; O238 has moved onto the site of N124.", "HSE06": 0.52, "r²SCAN": 0.52, "PBEsol": 0.47}], "agreement": {"margin": 0.1, "all methods": {"on_each_member's_sign": {"agree": 5, "disagree": 0}, "on_each_pair's_order": {"agree": 8, "disagree": 0, "too_close_to_tell": 2}}, "r²SCAN against HSE06": {"on_each_member's_sign": {"agree": 5, "disagree": 0}, "on_each_pair's_order": {"agree": 9, "disagree": 0, "too_close_to_tell": 1}, "mean_difference": -0.042, "mean_absolute_difference_as_percent_of_the_mean_size": 5.3, "mean_absolute_difference_in_changes_between_members_as_percent_of_their_mean_size": 7.5}, "PBEsol against HSE06": {"on_each_member's_sign": {"agree": 5, "disagree": 0}, "on_each_pair's_order": {"agree": 8, "disagree": 0, "too_close_to_tell": 2}, "mean_difference": -0.108, "mean_absolute_difference_as_percent_of_the_mean_size": 13.7, "mean_absolute_difference_in_changes_between_members_as_percent_of_their_mean_size": 12.3}}}, {"quantity": "the change that the defect makes in an atom's O 1s binding energy, in eV, with the defect in charge +1", "methods_and_checks": ["XPS binding energies by ΔSCF in VASP 6.6.1, with plane waves to 420 eV and PAW potentials, in the screened hybrid HSE06, the meta-GGA r²SCAN and the GGA PBEsol, each self-consistent. A binding energy is the total energy with one core electron taken from one atom, less the ground state's, with the atoms held. The valence electrons relax about the hole. The hole is spherical and has no spin, and the other core electrons are frozen, so there are no multiplets, spin–orbit splittings, satellites or widths. The structures were relaxed beforehand in our DFT code's HSE06. The runs have the one k-point (¼, ¼, ¼). The electron leaves the cell, and the hole's periodic images are removed by this study's own solution of Komsa and Pasquarello's model, with the layers' calculated optical permittivities. That leaves a lone hole at its nearest interface, with the thick layer on each side going on for ever, and with any layer of under 8.5 Å between them as it is. No layer has free carriers. The defect has the lowest form that a search found near its site, from starts that were built by rule or proposed by learned potentials. It's named as it was built, and its bonds show what it became. Only a few of the added and near atoms have a hole. Most near ones were picked for a bond to an added atom or for the largest change of their potential in our DFT code, so they aren't typical. Each charge has the spin that a search for lower electronic states found in our DFT code, and keeps it with the hole. Of the charges that stayed at the defect, those given are up to three that HSE06 has lowest as the Fermi level crosses the gap of Si, with the one at its top, and the neutral one of a bare O vacancy. None under −4 was tried, and those over +4 only for some impurities and added protons. The defect's own images are removed by that model too, with static permittivities, and its cell is lined up with the clean stack at the far atoms. Each binding energy is calculated as a difference from the same line in a gas, and put on an absolute scale by the measured O 1s at 539.9 eV in H₂O (as given in Huang, J. Chem. Theory Comput., 20, 7990, 2024). A shift uses no measured value. The valence edge of Si is its bulk's, at the layer's middle in the clean stack, in each functional's own bands, and a crystal's includes spin–orbit coupling. Its distance from this cell's last filled level is our DFT code's, with r²SCAN's for PBEsol. A measurement from the Fermi level is higher by that level's height over the edge. Against measurements, this study's HSE06 values (r²SCAN's at metals) were off on average by 0.32 eV (28.4%) in 55 shifts of atoms at interfaces or defects (with the right sign in 50 of the 51 of 0.3 eV or more), 0.33 eV (12.1%) in 16 shifts between layers (with the right sign in 16 of the 16 of 0.3 eV or more) and 0.42 eV (42% of a typical shift of 1 eV) in 38 lines counted from another element's or from a metal's Fermi level. Our marks are 25% with nine right signs in ten for each of the first two groups, and 0.5 eV for the third. By those, the first misses. Without GeO₂'s values, whose miss led us to change Ge's PAW file, the first group was 0.29 eV (26.6%) off, and the first misses. 49 more measured values have no calculated one. A measured peak's assignment to a bonding is itself often inferred, and some were measured on another shell, as Ga's and Ge's 3d. Of the shifts in the first two groups, O's 12 were 0.50 eV (32.1%) off. As a test of the frozen core, HSE06's shifts between gas molecules were set against all-electron ΔSCF in PySCF: O 1s was, on average over 15 shifts, 0.02 eV (1%) off. Each value is one atom's, in one small model, and atoms of one bonding differ by a few tenths of an eV in a glass. The core is frozen but for the hole."], "members": [{"member": "a vacancy of N (built at N162), 2.7 Å into the amorphous Si₂N₂O from interface 2: O232, 0.7 Å from the defect's centre, with bonds to three Si", "note": "With the defect in charge +1, a neighbouring O has moved into the vacant site; O232 lies 2.4 Å from its own site in the clean stack; O232 has moved onto the site of N162.", "HSE06": 2.08, "r²SCAN": 2.05, "PBEsol": 1.95}, {"member": "a vacancy of N (built at N124), 0.7 Å into the amorphous Si₂N₂O from interface 2: O230, 3.8 Å from the defect's centre, with bonds to two Si", "note": "With the defect in charge +1, a neighbouring O has moved into the vacant site; O238 has moved onto the site of N124.", "HSE06": 0.42, "r²SCAN": 0.41, "PBEsol": 0.38}], "agreement": {"margin": 0.1, "all methods": {"on_each_member's_sign": {"agree": 2, "disagree": 0}, "on_each_pair's_order": {"agree": 1, "disagree": 0}}, "r²SCAN against HSE06": {"on_each_member's_sign": {"agree": 2, "disagree": 0}, "on_each_pair's_order": {"agree": 1, "disagree": 0}, "mean_difference": -0.02, "mean_absolute_difference_as_percent_of_the_mean_size": 1.6, "mean_absolute_difference_in_changes_between_members_as_percent_of_their_mean_size": 1.2}, "PBEsol against HSE06": {"on_each_member's_sign": {"agree": 2, "disagree": 0}, "on_each_pair's_order": {"agree": 1, "disagree": 0}, "mean_difference": -0.085, "mean_absolute_difference_as_percent_of_the_mean_size": 6.8, "mean_absolute_difference_in_changes_between_members_as_percent_of_their_mean_size": 5.4}}}]}